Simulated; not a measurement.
{"formula": "KCuRhF6", "space_group": "Imma", "property": "magnetic ground state among collinear orders", "method": {"name": "r²SCAN", "program": "dft", "known_error": "On insulators without a U in our tests, it told rightly whether a magnet has a net moment or is an antiferromagnet in 124 of 135, missed measured ordered moments by 0.4 μB on average, and gave an order to 9 of 22 that really have none. Its competing phases and elements may have used any of our builds. Put on one zero, their energies agreed within 0.13 meV per atom in nine of ten, but about one magnetic run in fifty ended in another state."}, "notes": ["The moments are spins alone, and a site's is that within a sphere whose radius is about 0.4 of its atom's shortest bond."], "caution": "Some of these results are doubtful; see the notes after them.", "structure": {"cell": {"a": 6.981, "b": 7.262, "c": 10.784}, "sites": [["K", "4e", 0, 0.25, 0.5667], ["Cu", "4c", 0.25, 0.25, 0.25], ["Rh", "4a", 0, 0, 0], ["F", "4e", 0, 0.25, 0.3069], ["F", "4e", 0, 0.25, 0.9251], ["F", "16j", 0.2136, 0.0485, 0.116]], "relaxed_in": "r²SCAN", "starting_structure": "a calculated one from the Alexandria database"}, "values": {"magnetic_order": "antiferromagnetic", "kind_of_order_is_decided_in_this_method": true, "net_moment_μB_per_formula_unit": 0.0, "site_moments_μB": {"Cu": [0.75, -0.75]}, "list_of_orders": [{"order": "the ground state's order (spins opposed in all of the Cu–Cu pairs at 3.48 Å, all at 6.51 Å and none at 7.27 Å)", "energy_meV_per_magnetic_atom": -23}, {"order": "spins opposed in all of the Cu–Cu pairs at 3.48 Å, half at 6.51 Å and all at 7.27 Å", "energy_meV_per_magnetic_atom": -23}, {"order": "spins opposed in all of the Cu–Cu pairs at 3.48 Å, none at 6.51 Å and none at 7.27 Å", "energy_meV_per_magnetic_atom": -22}, {"order": "spins opposed in half of the Cu–Cu pairs at 3.48 Å, half at 6.51 Å and all at 7.27 Å", "energy_meV_per_magnetic_atom": -10.9}, {"order": "parallel spins", "energy_meV_per_magnetic_atom": 0}]}, "ground_state": {"method": "r²SCAN", "program": "dft", "energy_above_hull_meV_per_atom": 21}, "notes_on_the_results": {"notes": ["By their coarse meshes of k-points, the list's energies can be several meV off.", "Spins are opposed in all of the Cu–Cu pairs at 3.49 Å. The spins form alternating (101) layers, 2.9 Å apart. The pairs that F bridges at over 140° are Cu–F–Cu at 3.49 Å (141°), all opposed.", "This is the lowest state found from ten collinear starts. The list's distances and energies, per Cu, are from rougher runs with fewer k-points, on the structure relaxed from parallel spins. With the two compared states relaxed and with the full k-points, this state lies 25 meV per Cu below parallel spins. The list leaves out further states, from −10.9 up.", "Without a U, the gap in r²SCAN of a compound with moments on an open d shell can be several times too narrow."]}}